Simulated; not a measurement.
{"formula": "La2AuAlTe5", "space_group": "Cmc2_1", "property": "orbital make-up of the electronic states", "method": {"name": "r²SCAN+rVV10, with Löwdin's projections of the states", "program": "our DFT code", "known_error": "In our tests on 61 crystals, our DFT code and VASP agreed within 0.05 eV on a centre and 1 point on a share nine times in ten, but another choice of orbitals often changes a share by 10 to 60% of itself, and typically moves a centre by 0.1 eV, or by 0.3 for an early metal's d and 0.7 for a metal's p."}, "notes": ["Our DFT code projects the states on free atoms' orbitals, made orthogonal by Löwdin's method, and our own script averages over energy, so counts and shares are approximate.", "A shell's centre is the mean energy of the middle 80% of its filled states, over all its element's atoms, and its marks are the means around their 10% and 90% points. Its count includes its share of the bonds, so a formally empty shell has one too.", "Energies are from the valence-band top, and states are counted down to −12 eV, or −17 for La 5d, Al 3p, Te 5s and Te 5p. A shell may have gaps between its marks, so its centre is a mean and needn't be a level. Weight in a distant band can pull a mark far out, and the centre too.", "The shares of the highest filled and the lowest empty state are means over any states that are degenerate with them. Those within 0.3 eV can differ, since a flatter band nearby can outweigh that state.", "The rest of the states lies in shells that aren't named, such as most elements' outer s, or in no orbital, as between the atoms. Most metals' empty p shells aren't projected on, so their neighbours' counts and shares take in part of that weight.", "The d shell of La is wide enough to take in part of the neighbours' states, so its weight in the filled states can be too high.", "The f shell of La is empty in the free atom, so its count is mixed in from other states, and its weight in the filled states depends much on the projection.", "r²SCAN puts the empty f levels of La too low, so their share of the lowest empty states can be too high.", "These states are calculated without spin–orbit coupling, which would split Au 5d and Te 5p.", "The remaining notes are on the crystal's structure and ground state.", "Without spin–orbit coupling, a narrow gap in r²SCAN+rVV10 of a compound of Sb, Te, Hg or Tl can be too wide as well as too narrow.", "With spin–orbit coupling a gap in r²SCAN+rVV10 is usually too narrow, so it needn't be nearer the real one than the gap without."], "structure": {"cell": {"a": 4.456, "b": 19.404, "c": 12.723}, "sites": [["La", "4a", 0, 0.1165, 0], ["La", "4a", 0, 0.1221, 0.3806], ["Au", "4a", 0, 0.2587, 0.5611], ["Al", "4a", 0, 0.4108, 0.2121], ["Te", "4a", 0, 0.0397, 0.6193], ["Te", "4a", 0, 0.3031, 0.341], ["Te", "4a", 0, 0.3165, 0.0425], ["Te", "4a", 0, 0.3671, 0.689], ["Te", "4a", 0, 0.492, 0.3893]], "relaxed_in": "r²SCAN+rVV10", "starting_structure": "a calculated one from the Alexandria database"}, "values": {"filled_shells": {"La 5d": {"electrons_per_atom": 1.9, "centre_eV": null, "lower_mark_eV": null, "upper_mark_eV": -1.1}, "La 4f": {"electrons_per_atom": 0.2, "centre_eV": -1.64, "lower_mark_eV": -4.6, "upper_mark_eV": -0.5}, "Au 5d": {"electrons_per_atom": 9.7, "centre_eV": -4.53, "lower_mark_eV": -5.6, "upper_mark_eV": -2.3}, "Al 3p": {"electrons_per_atom": 1.9, "centre_eV": null, "lower_mark_eV": null, "upper_mark_eV": -1.7}, "Te 5s": {"electrons_per_atom": 1.7, "centre_eV": -11.2, "lower_mark_eV": -12.0, "upper_mark_eV": -8.2}, "Te 5p": {"electrons_per_atom": 4.4, "centre_eV": -2.63, "lower_mark_eV": -5.3, "upper_mark_eV": -0.9}}, "shares_within_0.3_eV_of_the_valence_band_top_percent": {"Te 5p": 76, "La 5d": 6, "Au 5d": 5, "La 4f": 5, "Al 3p": 1, "Te 5s": 1, "the rest": 5}, "shares_within_0.3_eV_of_the_conduction_band_bottom_percent": {"La 5d": 45, "Te 5p": 17, "La 4f": 11, "Al 3p": 3, "Te 5s": 3, "Au 5d": 2, "the rest": 21}, "shares_of_the_highest_filled_state_percent": {"Te 5p": 78, "La 5d": 6, "Au 5d": 5, "La 4f": 4, "Al 3p": 1, "the rest": 6}, "shares_of_the_lowest_empty_state_percent": {"La 5d": 27, "Te 5p": 19, "Te 5s": 7, "La 4f": 6, "Al 3p": 2, "Au 5d": 1, "the rest": 38}}, "ground_state": {"method": "r²SCAN+rVV10", "program": "our DFT code", "energy_above_hull_meV_per_atom": 59, "magnetic_order": "none"}, "notes_on_the_results": {"notes": ["Part of La 5d lies far down, among the s bands, which pull its lower mark down to −9.1 eV, and can pull its centre too, which comes out at −2.98 eV, so neither is given as a value.", "Part of Al 3p lies far down, among the s bands, which pull its lower mark down to −11.4 eV, and can pull its centre too, which comes out at −5.44 eV, so neither is given as a value."]}, "run_times": {"this_property": ["Our DFT code, r²SCAN+rVV10 single point with density of states (18 atoms, 147 k-points, 845-point k-mesh for the density of states): 2.6 min on 16 vCPUs (AMD EPYC)."]}}